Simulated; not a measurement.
{"formula": "BaYAuSeS2", "space_group": "Cmcm", "property": "effective masses", "method": {"name": "r²SCAN+rVV10 without spin–orbit coupling or phonons, as the bare bands' conductivity masses, averaged over each edge's carriers at 300 K", "program": "The DFT code and BoltzTraP2 26.3.1", "known_error": "In our tests against HSE06 with spin–orbit coupling, r²SCAN's mean masses were 8% off for the electrons of 12 semiconductors and 13% off for the holes of nine, which were mostly too light."}, "notes": ["A carrier's mass is the harmonic mean over directions.", "The distance to the next band is the least at one k-point, among the states within 0.1 eV of the edge.", "Spin–orbit coupling on its heavy atoms can change the masses markedly.", "Coordinates of k are in the reciprocal axes of the conventional cell.", "The remaining notes are on the crystal's structure and ground state.", "The gap in r²SCAN+rVV10 is typically 20 to 30% too narrow, by our tests."], "values": {"electron_mass_mₑ": 0.97, "electron_masses_by_direction_mₑ": {"along a": 0.48, "along c": 1.5, "along b": 2.9}, "electron_density_of_states_mass_mₑ": 1.6, "effective_density_of_conduction_states_at_300_K_per_cm3": 4.8e+19, "conduction_bottom_at": "zone-boundary point k = (0, 1, 0)", "distance_to_the_next_conduction_band_eV": 0.03, "hole_mass_mₑ": 0.98, "hole_masses_by_direction_mₑ": {"along a": 0.56, "along c": 0.88, "along b": 7.5}, "hole_density_of_states_mass_mₑ": 1.5, "effective_density_of_valence_states_at_300_K_per_cm3": 4.4e+19, "valence_top_at": "Γ", "distance_to_the_next_valence_band_eV": 0.0}, "structure": {"cell": {"a": 4.108, "b": 13.908, "c": 10.513}, "sites": [["Ba", "4c", 0, 0.2426, 0.25], ["Y", "4a", 0, 0, 0], ["Au", "4c", 0, 0.5399, 0.25], ["Se", "4c", 0, 0.9173, 0.25], ["S", "8f", 0, 0.3676, 0.5504]], "relaxed_in": "r²SCAN+rVV10", "starting_structure": "a calculated one from the Open Quantum Materials Database"}, "ground_state": {"method": "r²SCAN+rVV10", "program": "dft", "energy_above_hull_meV_per_atom": 80, "magnetic_order": "none"}, "run_times": {"this_property": ["r²SCAN+rVV10 single point with band energies, 6 runs (12 atoms, 48 k-points): from 10 s (bands at 42 k-points) to 20 s (bands at 320 k-points) on 16 vCPUs (AMD EPYC), summing to 87 s.", "r²SCAN+rVV10 single point with band energies (12 atoms, 48 k-points, bands at 1 k-point): 12 s on 4 vCPUs (AMD EPYC).", "BoltzTraP2, band interpolation and Boltzmann transport (12 atoms, 5 bands, 517 irreducible k-points): 14 s on 4 vCPUs (AMD EPYC).", "Together these used 25 vCPU-minutes."]}}